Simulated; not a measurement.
{"formula": "BP", "space_group": "F-43m", "property": "a dopant's or impurity's charge states, levels and formation energy", "of": {"defect": "Cl on P's site"}, "series": ["Guests on P's site in BP (F-43m)", "Cl on P's site in different crystals"], "results": {"r²SCAN": {"method": {"name": "r²SCAN supercell at one k-point, searched from several starting structures in PBEsol, corrected for its size, and set against HSE06's band edges, with the energies of the states that are stable or nearly so from a larger supercell of 128 atoms at four k-points", "program": "VASP 6.6.1 for the supercells and the alignment of the band edges, and our DFT code for the host's permittivities, gap in HSE06 and competing phases, with our own scripts for the search, the relaxations and the size correction", "known_error": "As it's run here, against 16 measured levels of s and p elements on a site (12 in Si or Ge), this method was 0.09 eV off on average, or 7% of the gap (34% at worst), where guessing mid-gap is 31% off. That passed our mark. It gave no value for 2 more. The tests of the method as it's run here weren't blind: the calculation, and our rules for which values count, were refined after results on those cases had been seen, though nothing was fitted to them. Formation energies were checked only for 8 interstitial 3d metals in Si, and were 0.43 eV (16%) from measured ones on average, and mostly too low.", "formation_energies": "They are VASP's, all lowered by 0.01 eV, which is our DFT code's difference from it on single points at a charge of +1, each with its own elements. That is because VASP's PAW files here are lighter."}, "values": {"host_band_gap_in_HSE06_eV": 1.96, "stable_charges": [2, 1, 0], "transition_levels": [{"charges": "+2/+1", "above_valence_band_eV": 0.69, "below_conduction_band_eV": 1.27}, {"charges": "+1/0", "above_valence_band_eV": 1.47, "below_conduction_band_eV": 0.5}], "formation_energy_with_fermi_level_at_valence_band_top_eV": {"+2": 3.53, "+1": 4.22, "0": 5.69, "-1": 7.96}, "formation_energy_with_fermi_level_in_mid_gap_eV": 5.2, "growth_for_these_energies": {"favours_the_defect": "most", "chemical_potentials_from_elements_at_0_K_eV": {"Cl": -1.41, "P": -0.7}, "in_equilibrium_with": ["solid B₆P from the Materials Project", "solid BCl₃ from the Materials Project"]}, "unpaired_electrons": {"+2": 0, "+1": 1, "0": 0}}, "bader_charges": {"method": "Bader's partition of r²SCAN's density in our DFT code, on VASP's structures and spins, in units of e. They are usually much smaller than formal charges.", "by_the_cell's_charge": {"+2": {"guest": -0.54, "atom_that_it_replaces": -0.67, "nearest_neighbours": [{"element": "B", "count": 4, "mean_charge": 0.5, "in_the_perfect_crystal": 0.67}]}, "+1": {"guest": -0.56, "atom_that_it_replaces": -0.67, "nearest_neighbours": [{"element": "B", "count": 4, "mean_charge": 0.59, "in_the_perfect_crystal": 0.67}]}, "0": {"guest": -0.56, "atom_that_it_replaces": -0.67, "nearest_neighbours": [{"element": "B", "count": 4, "mean_charge": 0.69, "in_the_perfect_crystal": 0.67}]}}}, "second_code": {"method": "Our DFT code repeated the stable states in r²SCAN as single points on VASP's structures and spins, with its own PAW files and its own energies of the elements. It then searched each for a lower electronic state, with the spin free and the atoms held. The structures, the band edges, any change in a larger supercell and any hydrogen-like estimate are taken from the first calculation, so those aren't checked.", "levels_above_valence_band": {"(+2/+1)": {"VASP_eV": 0.69, "dft_eV": 0.7, "difference_as_percent_of_the_gap": 0.6}, "(+1/0)": {"VASP_eV": 1.47, "dft_eV": 1.45, "difference_as_percent_of_the_gap": -0.9}}, "formation_energy_from_the_elements_in_mid_gap": {"VASP_eV": 4.51, "dft_eV": 4.5, "difference_as_percent": -0.2}, "search_by_charge": {"+2": "It found no state more than 0.05 eV lower.", "+1": "It found no state more than 0.05 eV lower.", "0": "It found no state more than 0.05 eV lower."}}, "g0w0": {"method": "Our DFT code ran G₀W₀ from r²SCAN, without spin–orbit coupling, on the host's own cell, with a k-mesh of 5×5×5, and on the defect's closed shells, with the supercell's 54 sites and one k-point. A closed shell's quasiparticle gives the level with the atoms held, and our own code corrects that for the cell's size, taking its charge as a point. VASP's energy of the relaxation that follows is added where an electron leaves, and subtracted where one arrives. A level that takes several electrons at once is the mean of its steps. These levels weren't converged in the cell's size or checked against measurements, and a d or f level can depend strongly on the functional from which G₀W₀ starts.", "host's_gap_eV": 2.15, "levels": {"(+2/+1)": {"r²SCAN's_level_as_percent_of_HSE06's_gap": 35, "G₀W₀'s_level_above_its_valence_band_eV": 0.82, "as_percent_of_its_gap": 38, "steps": [{"from_charge": 2, "to_charge": 1, "change_in_a_larger_supercell_eV": 0.12}]}, "(+1/0)": {"r²SCAN's_level_as_percent_of_HSE06's_gap": 75, "G₀W₀'s_level_above_its_valence_band_eV": 1.6, "as_percent_of_its_gap": 74, "steps": [{"from_charge": 0, "to_charge": 1, "change_in_a_larger_supercell_eV": -0.04}]}}}}, "HSE06": {"method": {"name": "HSE06 supercell at one k-point, with the atoms relaxed from where r²SCAN left them after a search in PBEsol, and also from where the other hybrid did, and corrected for its size, with r²SCAN's changes of energy in a larger supercell of 128 atoms at four k-points", "program": "Our DFT code, after the semilocal runs in VASP 6.6.1, with our own scripts for the search, the relaxations and the size correction", "known_error": "As it's run here, against 18 measured levels of s and p elements on a site (13 in Si or Ge), this method was 0.08 eV off on average, or 9% of the gap (36% at worst), and mostly too high, where guessing mid-gap is 32% off. That passed our mark. The tests of the method as it's run here weren't blind: the calculation, and our rules for which values count, were refined after results on those cases had been seen, though nothing was fitted to them."}, "values": {"host_band_gap_eV": 1.96, "stable_charges": [2, 1, 0], "transition_levels": [{"charges": "+2/+1", "above_valence_band_eV": 0.75, "below_conduction_band_eV": 1.21}, {"charges": "+1/0", "above_valence_band_eV": 1.38, "below_conduction_band_eV": 0.58}]}}, "DD-RSH-CAM": {"method": {"name": "DD-RSH-CAM supercell at one k-point, with the atoms relaxed from where r²SCAN left them after a search in PBEsol, and also from where the other hybrid did, and corrected for its size, with r²SCAN's changes of energy in a larger supercell of 128 atoms at four k-points", "program": "Our DFT code, after the semilocal runs in VASP 6.6.1, with our own scripts for the search, the relaxations and the size correction", "known_error": "As it's run here, against 16 measured levels of s and p elements on a site (13 in Si or Ge), this method was 0.10 eV off on average, or 10% of the gap (42% at worst), and mostly too high, where guessing mid-gap is 31% off. That passed our mark. It gave no value for 2 more. The tests of the method as it's run here weren't blind: the calculation, and our rules for which values count, were refined after results on those cases had been seen, though nothing was fitted to them."}, "values": {"host_band_gap_eV": 1.95, "stable_charges": [2, 1, 0], "transition_levels": [{"charges": "+2/+1", "above_valence_band_eV": 0.74, "below_conduction_band_eV": 1.22}, {"charges": "+1/0", "above_valence_band_eV": 1.39, "below_conduction_band_eV": 0.57}]}}}, "formation_energy_from_the_elements_in_mid_gap": {"about": "The guest comes from its element at 0 K, and any atom that it replaces returns to its own, so no compound limits their chemical potentials. The Fermi level is in the middle of HSE06's gap, and each method has its own lowest charge there. The elements have r²SCAN's structures and magnetic orders in each method, but for weak moments and moves worth under 0.05 eV, and any change that r²SCAN found in a larger supercell is added in each. Unless it's noted otherwise, the r²SCAN and rev-vdW-DF2 values are VASP's, shifted by our DFT code's difference from it on single points in r²SCAN. The HSE06 value comes from the same code and supercells as its levels, with no dispersion forces. The rev-vdW-DF2 value comes from single points in VASP on r²SCAN's structures and spins, at each charge within 0.5 eV of the lowest in r²SCAN. HSE06's and rev-vdW-DF2's formation energies haven't been checked against measurements.", "r²SCAN": {"program": "VASP, shifted towards our DFT code", "charge": 1, "energy_eV": 4.5}, "HSE06": {"program": "our DFT code", "charge": 1, "energy_eV": 4.92, "by_charge_with_fermi_level_at_valence_band_top_eV": {"+2": 3.19, "+1": 3.94, "0": 5.32}}, "rev-vdW-DF2": {"program": "VASP, shifted towards our DFT code", "charge": 1, "energy_eV": 4.31}, "agreement": {"on_the_sign": "they agree", "spread_eV": 0.61, "spread_as_percent_of_the_mean_size": 13}}, "explaining_quantities": {"about": "These are for the first supercell, and the charges that came out stable, except those whose energy is only an estimate. Each functional relaxes from the last one's structure, and stops once it's predicted to gain under 8 meV more (16 in r²SCAN, after its first step), so distances may be a few hundredths of an Å off its own minimum, or still the last one's. One k-point can split bonds that should be equal, by as much as 6% for a soft centre in a narrow gap, and so a splitting of that size doesn't show a real distortion. A guest's move off its site may be false too. Orbitals are Kohn–Sham ones at the supercell's one k-point, which misses the band edges, and count from that functional's own valence-band top with no correction for the cell's charge, so they aren't transition levels. The nearest atoms needn't all be bonded.", "host_band_edges_on_r²SCAN's_structure_with_the_mean_potentials_aligned": {"r²SCAN": {"valence_band_top_eV": 0.0, "conduction_band_bottom_eV": 1.44}, "HSE06": {"valence_band_top_eV": -0.38, "conduction_band_bottom_eV": 1.58}}, "host_static_permittivity_in_r²SCAN_principal_values": [8.8, 8.8, 8.8], "r²SCAN": {"moments_and_shares": "within VASP's atomic spheres", "nearest_atoms_of_the_replaced_atom_Å": {"B": [1.96, 1.96, 1.97, 1.97]}, "by_charge": {"+2": {"no_atom_moved_in_this_functional": true, "nearest_atoms_Å": {"B": [2.14, 2.14, 2.18, 2.2]}, "guest_off_its_site_Å": 0.04, "largest_move_of_a_host_atom_Å": 0.22, "the_cell's_moment_μB": 0, "highest_filled_orbital": {"eV": -0.5, "percent_on_the_guest": 1}, "lowest_empty_orbital": {"eV": 1.06, "percent_on_the_guest": 16}}, "+1": {"no_atom_moved_in_this_functional": true, "nearest_atoms_Å": {"B": [2.03, 2.04, 2.31, 2.38]}, "guest_off_its_site_Å": 0.13, "largest_move_of_a_host_atom_Å": 0.33, "the_cell's_moment_μB": 1, "moment_on_the_guest_μB": 0.05, "highest_filled_orbital": {"eV": 0.75, "percent_on_the_guest": 14}, "lowest_empty_orbital": {"eV": 1.46, "percent_on_the_guest": 13}}, "0": {"no_atom_moved_in_this_functional": true, "nearest_atoms_Å": {"B": [2.03, 2.03, 2.38, 2.39]}, "guest_off_its_site_Å": 0.13, "largest_move_of_a_host_atom_Å": 0.35, "the_cell's_moment_μB": 0, "highest_filled_orbital": {"eV": 1.21, "percent_on_the_guest": 12}, "lowest_empty_orbital": {"eV": 1.97, "percent_on_the_guest": 6}}}}, "HSE06": {"moments_and_shares": "Hirshfeld's and Voronoi's, in our DFT code", "nearest_atoms_of_the_replaced_atom_Å": {"B": [1.96, 1.96, 1.97, 1.97]}, "by_charge": {"+2": {"no_atom_moved_in_this_functional": true, "nearest_atoms_Å": {"B": [2.14, 2.14, 2.18, 2.2]}, "guest_off_its_site_Å": 0.04, "largest_move_of_a_host_atom_Å": 0.22, "the_cell's_moment_μB": 0, "highest_filled_orbital": {"eV": -0.57, "percent_on_the_guest": 1}, "lowest_empty_orbital": {"eV": 1.66, "percent_on_the_guest": 10}}, "+1": {"no_atom_moved_in_this_functional": true, "nearest_atoms_Å": {"B": [2.03, 2.04, 2.31, 2.38]}, "guest_off_its_site_Å": 0.13, "largest_move_of_a_host_atom_Å": 0.33, "the_cell's_moment_μB": 1, "moment_on_the_guest_μB": 0.11, "highest_filled_orbital": {"eV": 0.98, "percent_on_the_guest": 10}, "lowest_empty_orbital": {"eV": 1.98, "percent_on_the_guest": 8}}, "0": {"nearest_atoms_Å": {"B": [1.97, 1.97, 2.46, 2.46]}, "guest_off_its_site_Å": 0.23, "largest_move_of_a_host_atom_Å": 0.37, "the_cell's_moment_μB": 0, "highest_filled_orbital": {"eV": 1.21, "percent_on_the_guest": 8}, "lowest_empty_orbital": {"eV": 2.54, "percent_on_the_guest": 4}}}}, "DD-RSH-CAM": {"moments_and_shares": "Hirshfeld's and Voronoi's, in our DFT code", "nearest_atoms_of_the_replaced_atom_Å": {"B": [1.96, 1.96, 1.97, 1.97]}, "by_charge": {"+2": {"no_atom_moved_in_this_functional": true, "nearest_atoms_Å": {"B": [2.14, 2.14, 2.18, 2.2]}, "guest_off_its_site_Å": 0.04, "largest_move_of_a_host_atom_Å": 0.22, "the_cell's_moment_μB": 0, "highest_filled_orbital": {"eV": -0.56, "percent_on_the_guest": 1}, "lowest_empty_orbital": {"eV": 1.67, "percent_on_the_guest": 10}}, "+1": {"no_atom_moved_in_this_functional": true, "nearest_atoms_Å": {"B": [2.03, 2.04, 2.31, 2.38]}, "guest_off_its_site_Å": 0.13, "largest_move_of_a_host_atom_Å": 0.33, "the_cell's_moment_μB": 1, "moment_on_the_guest_μB": 0.1, "highest_filled_orbital": {"eV": 0.92, "percent_on_the_guest": 9}, "lowest_empty_orbital": {"eV": 1.98, "percent_on_the_guest": 8}}, "0": {"no_atom_moved_in_this_functional": true, "nearest_atoms_Å": {"B": [2.03, 2.03, 2.38, 2.39]}, "guest_off_its_site_Å": 0.13, "largest_move_of_a_host_atom_Å": 0.35, "the_cell's_moment_μB": 0, "highest_filled_orbital": {"eV": 1.3, "percent_on_the_guest": 8}, "lowest_empty_orbital": {"eV": 2.55, "percent_on_the_guest": 6}}}}}, "structure": {"host": {"relaxed_in": "r²SCAN", "relaxed_by": "our DFT code", "cell": {"a": 4.536}, "sites": [["B", "4a", 0, 0, 0], ["P", "4c", 0.25, 0.25, 0.25]], "starting_structure": "a measured one from the Crystallography Open Database"}, "defect_in_r²SCAN": {"supercell_vectors_Å": [[-6.804, 0.0, 6.804], [0.0, 6.804, 6.804], [-6.804, 6.804, 0.0]], "the_16_nearest_atoms_from_the_guest_by_charge_Å": {"+2": [["B", -1.22, -1.21, -1.27], ["B", 1.25, -1.24, 1.21], ["B", -1.26, 1.29, 1.23], ["B", 1.25, 1.27, -1.29], ["P", -0.02, -2.27, 2.25], ["P", -2.28, -2.26, -0.02], ["P", -2.29, 0.0, 2.25], ["P", 2.29, 0.03, 2.25], ["P", 0.02, 2.31, 2.25], ["P", 2.29, -2.27, -0.07], ["P", 0.03, -2.26, -2.32], ["P", 2.28, 2.3, -0.02], ["P", -2.28, 0.05, -2.32], ["P", -2.29, 2.31, -0.07], ["P", 2.29, -0.01, -2.32], ["P", -0.03, 2.3, -2.32]], "+1": [["B", 1.22, -1.19, 1.11], ["B", -1.2, 1.22, 1.11], ["B", -1.29, -1.29, -1.41], ["B", 1.34, 1.35, -1.43], ["P", 0.0, -2.27, 2.15], ["P", -2.27, 0.0, 2.15], ["P", 2.29, 0.03, 2.15], ["P", 0.03, 2.3, 2.15], ["P", 2.29, -2.26, -0.15], ["P", -2.27, -2.27, -0.12], ["P", -2.26, 2.29, -0.15], ["P", 2.3, 2.3, -0.12], ["P", 0.03, -2.27, -2.41], ["P", -2.27, 0.03, -2.41], ["P", 2.3, 0.01, -2.42], ["P", 0.0, 2.3, -2.42]], "0": [["B", 1.21, -1.19, 1.11], ["B", -1.2, 1.21, 1.11], ["B", -1.34, -1.34, -1.44], ["B", 1.35, 1.35, -1.43], ["P", 0.0, -2.27, 2.14], ["P", -2.27, 0.0, 2.14], ["P", 0.02, 2.28, 2.14], ["P", 2.28, 0.02, 2.14], ["P", 2.27, -2.26, -0.15], ["P", -2.26, 2.27, -0.15], ["P", -2.28, -2.27, -0.13], ["P", 2.29, 2.29, -0.13], ["P", 0.01, -2.27, -2.42], ["P", -2.28, 0.01, -2.42], ["P", 2.29, 0.01, -2.41], ["P", 0.01, 2.29, -2.41]]}}}, "notes": {"on all the methods": ["Charges from +2 to −2 were calculated, in a supercell of 54 atoms whose images lie 9.6 Å apart. There, at one mean-value k-point, away from Γ, VASP relaxed 36 defect structures with PBEsol, and then, with r²SCAN, the best at each charge that the defect held. A relaxation stops, often at its first step in the second functional, once it is predicted to gain under 4 meV more in the first or 8 meV in the second (16 after its first step), and that gain is counted. One that runs out of steps may have up to 50 meV left. The size correction (after Kumagai and Oba) uses a static permittivity of 8.8. Of the structures in PBEsol, 16 began from random distortions, at charges of +2, +1, 0 and −1. Where PBEsol left other forms near the best there, the lowest few were relaxed in r²SCAN too. That stage found no clearly lower state that is counted. Its best at −2 was so far from stable in PBEsol that it was taken no further.", "Only the nearest neighbours are listed, so longer bonds may be left out.", "Every value leaves out spin–orbit coupling, which in r²SCAN hardly changes the host's gap.", "The host was relaxed with its symmetry kept. On a coarser k-mesh that both codes took, VASP's gap with the supercell's PAW files differs from our DFT code's in HSE06 by −0.009 eV (−0.5%), and in DD-RSH-CAM by +0.012 eV (+0.6%).", "DD-RSH-CAM's share of exact exchange comes from the electronic permittivity in r²SCAN, and wasn't made self-consistent. Fitted to the screening in the random-phase approximation on r²SCAN's bands, its inverse range is 1.42 Å⁻¹.", "The search can still miss a lower structure. In 91 settled defects of a random sample, twelve further random starting structures at each charge that they held lowered the least energy at some Fermi level by over 0.1 eV in 11, in r²SCAN's first supercell. The median of those falls was 0.4 eV (17% of the gap), and the largest 1.9 eV. Counting unstable charges too, 27 of 424 states fell by over 0.1 eV. This record's values include no such further random structures.", "To scale any error here, 0.1 eV is 5.1% of this crystal's gap in HSE06. The tests and other runs of ours that the methods' notes cite mostly used earlier builds of the programs."], "on r²SCAN": ["Aligned by the mean electrostatic potential, HSE06's valence-band top lies 0.38 eV below r²SCAN's, and its conduction-band bottom 0.14 eV above r²SCAN's, whose gap is 1.44 eV with the supercell's settings. Unless it is said below, a deep level stays put while those edges move, so its depth changes by that edge's shift.", "With r²SCAN, VASP also relaxed the states that are stable or nearly so in a larger supercell, of 128 atoms whose images lie 12.8 Å apart, and corrected them likewise. That changed their energies by −0.04 eV at +2, +0.08 eV at +1 and +0.04 eV at 0. In that cell they and the perfect crystal were last relaxed with four k-points in place of one, which by itself changed their energies by up to 0.08 eV. The results include those changes, while the structures and the relaxation that follows a capture are the first cell's. Any other charge takes the change of the nearest one that was repeated. Counting from the valence-band top, the first cell alone gave (+2/+1) at 0.57 eV; (+1/0) at 1.50 eV. A still larger cell might move (+2/+1) by up to as much again, either way.", "No negative state was found to be stable in the gap (though the crossing (0/−1) lies only 0.31 eV inside the conduction band).", "At a charge of +2, it has 4 B at 2.14 to 2.20 Å, where P had 4 B at 1.96 Å. At a charge of +1, with one unpaired electron and 58% of the atoms' spin on two B, it has 4 B at 2.03 to 2.38 Å, where P had 4 B at 1.96 Å. At a charge of 0, it has 4 B at 2.03 to 2.39 Å, where P had 4 B at 1.96 Å.", "The atoms then move, by 1.0 amu^½ Å in mass-weighted distance, and give 0.23 eV to phonons. By the forces that set off that motion, the phonons' mean energy is 58 meV. Any error in HSE06's gap passes into these energies. In our tests of an earlier version of this method in GaN, emission peaks were 0.15 to 0.9 eV too low, or 4 to 26% of its gap. In r²SCAN a larger supercell with four k-points makes the relaxation energy 61% lower. If the defect's level is nearly degenerate, those four can hide a real Jahn–Teller distortion, and that cell's value may itself be too low. Neither cell's value is known to be right. This capture's own is the first cell's, so it and the distance, Huang–Rhys factor, barrier and emission that go with it can't be trusted. The zero-phonon line doesn't depend on it.", "Cl₂ is taken as no richer than at 1000 K and 1 bar, and all else is at 0 K.", "The chemical potentials rest on energies at 0 K in r²SCAN, by our DFT code, of the elements, the host and any competing phases, each relaxed within its symmetry and searched for lower magnetic states in small cells. Those phases were picked from lists of known and predicted crystals by earlier calculations and learned potentials' estimates, so one may have been missed. Unmeasured cells that seem to be only the host with a little of the guest weren't counted.", "The potentials depend on a compound that is made of molecules, and is counted as a solid at 0 K. If it's a gas in a real growth, the defect's cost could differ by an eV or more."], "on HSE06": ["Our DFT code then relaxed the perfect cell and five of the defect's structures in HSE06, on the same lattice. The perfect cell's atoms hardly moved. The valence-band top is the perfect cell's highest level, moved by HSE06's step from its k-point to the true top, and the gap of 2.0 eV is HSE06's by our DFT code.", "At each structure's end our DFT code searched for a lower electronic state, with the net spin free. The atoms were held in that search, so it can miss a state that is lower only once they have moved. At a charge of 0 the state that counts is that search's, with opposed moments and no net spin, and lies 0.05 eV below the state with no net spin from which the search began, which is part of its gain on relaxing.", "At a charge of 0 the defect was also relaxed from the structure and spin that it has in DD-RSH-CAM, which gave no clearly lower state that it holds tightly.", "With r²SCAN, VASP also relaxed the states that are stable or nearly so in a larger supercell, of 128 atoms whose images lie 12.8 Å apart, and corrected them likewise. That changed their energies by −0.04 eV at +2, +0.08 eV at +1 and +0.04 eV at 0. In that cell they and the perfect crystal were last relaxed with four k-points in place of one, which by itself changed their energies by up to 0.08 eV. HSE06 wasn't run in that cell, and its energies at those charges are given the same changes. A still larger cell might move a level by up to as much again, either way. Any other charge takes the change of the nearest one that was repeated.", "No negative state was found to be stable in the gap (though the crossing (0/−1) lies only 0.39 eV inside the conduction band).", "Counting from the valence-band top, the study from r²SCAN's energies, in the same gap, has (+2/+1) at 0.69 eV; (+1/0) at 1.47 eV.", "At a charge of +2, it has 4 B at 2.14 to 2.20 Å, where P had 4 B at 1.96 Å. At a charge of +1, with one unpaired electron and 46% of the atoms' spin on two B and one Cl, it has 4 B at 2.03 to 2.38 Å, where P had 4 B at 1.96 Å. At a charge of 0, it has 2 B at 1.97 Å, where P had 4 B at 1.96 Å (of which 2 B are now 2.46 Å away).", "The defect's own relaxation in HSE06 gained 0.00 eV at +2, 0.00 eV at +1, 0.06 eV at 0 and 0.00 eV at −1.", "The atoms then move, by 1.0 amu^½ Å in mass-weighted distance, and give 0.21 eV to phonons. By the forces that set off that motion, the phonons' mean energy is 56 meV. Any error in HSE06's gap passes into these energies. This hybrid's light, as it's calculated here, wasn't checked against measurement. In r²SCAN a larger supercell with four k-points makes the relaxation energy 61% lower. If the defect's level is nearly degenerate, those four can hide a real Jahn–Teller distortion, and that cell's value may itself be too low. Neither cell's value is known to be right. This capture's own is the first cell's, so it and the distance, Huang–Rhys factor, barrier and emission that go with it can't be trusted. The zero-phonon line doesn't depend on it."], "on DD-RSH-CAM": ["Our DFT code then relaxed the perfect cell and five of the defect's structures in DD-RSH-CAM, on the same lattice. The perfect cell's atoms hardly moved. The valence-band top is the perfect cell's highest level, moved by DD-RSH-CAM's step from its k-point to the true top, and the gap of 2.0 eV is DD-RSH-CAM's by our DFT code. DD-RSH-CAM's share of exact exchange falls from 100% at short range to 11% at long range, which is the inverse of the crystal's electronic permittivity, and is half way between at 0.3 Å.", "At each structure's end our DFT code searched for a lower electronic state, with the net spin free. The atoms were held in that search, so it can miss a state that is lower only once they have moved. For the states that count it found none more than 0.03 eV lower.", "At a charge of 0 the defect was also relaxed from the structure and spin that it has in HSE06, which gave no clearly lower state that it holds tightly.", "With r²SCAN, VASP also relaxed the states that are stable or nearly so in a larger supercell, of 128 atoms whose images lie 12.8 Å apart, and corrected them likewise. That changed their energies by −0.04 eV at +2, +0.08 eV at +1 and +0.04 eV at 0. In that cell they and the perfect crystal were last relaxed with four k-points in place of one, which by itself changed their energies by up to 0.08 eV. DD-RSH-CAM wasn't run in that cell, and its energies at those charges are given the same changes. A still larger cell might move a level by up to as much again, either way. Any other charge takes the change of the nearest one that was repeated.", "No negative state was found to be stable in the gap (though the crossing (0/−1) lies only 0.34 eV inside the conduction band).", "Counting from the valence-band top, the study from r²SCAN's energies, in HSE06's gap of 2.0 eV, has (+2/+1) at 0.69 eV; (+1/0) at 1.47 eV.", "At a charge of +2, it has 4 B at 2.14 to 2.20 Å, where P had 4 B at 1.96 Å. At a charge of +1, with one unpaired electron and 45% of the atoms' spin on two B and one Cl, it has 4 B at 2.03 to 2.38 Å, where P had 4 B at 1.96 Å. At a charge of 0, it has 4 B at 2.03 to 2.39 Å, where P had 4 B at 1.96 Å.", "The defect's own relaxation in DD-RSH-CAM gained 0.00 eV at +2, 0.00 eV at +1, 0.00 eV at 0 and 0.01 eV at −1.", "The atoms then move, by 1.0 amu^½ Å in mass-weighted distance, and give 0.19 eV to phonons. By the forces that set off that motion, the phonons' mean energy is 57 meV. Any error in DD-RSH-CAM's gap passes into these energies. This hybrid's light, as it's calculated here, wasn't checked against measurement. In r²SCAN a larger supercell with four k-points makes the relaxation energy 61% lower. If the defect's level is nearly degenerate, those four can hide a real Jahn–Teller distortion, and that cell's value may itself be too low. Neither cell's value is known to be right. This capture's own is the first cell's, so it and the distance, Huang–Rhys factor, barrier and emission that go with it can't be trusted. The zero-phonon line doesn't depend on it."]}, "run_times": ["HSE06 single point, with a search for lower states, in our DFT code (54 atoms): 9 s on one H200.", "HSE06 relaxation, with a search for lower states, in our DFT code (54 atoms): 8 s on one H200.", "HSE06 band edges of the host in our DFT code (2 atoms): 10 s on 16 vCPUs (Intel Xeon).", "HSE06 relaxation, with a search for lower states, in our DFT code, 5 runs (54 atoms): 114 to 360 s each on 8 vCPUs (AMD EPYC, Intel Xeon).", "DD-RSH-CAM single point, with a search for lower states, in our DFT code (54 atoms): 14 s on one H200.", "DD-RSH-CAM relaxation, with a search for lower states, in our DFT code (54 atoms): 11 s on one H200.", "DD-RSH-CAM band edges of the host in our DFT code (2 atoms): 12 s on 16 vCPUs (Intel Xeon).", "DD-RSH-CAM relaxation, with a search for lower states, in our DFT code, 6 runs (54 atoms): 140 to 535 s each on 8 vCPUs (AMD EPYC, Intel Xeon).", "HSE06 single point, with a search for lower states, in our DFT code (54 atoms): 68 s on 8 vCPUs (AMD EPYC).", "DD-RSH-CAM single point, with a search for lower states, in our DFT code (54 atoms): 75 s on 8 vCPUs (AMD EPYC).", "HSE06 single point of a reference in our DFT code, 2 runs (2 to 4 atoms): 5 to 16 s each on 8 vCPUs (AMD EPYC).", "r²SCAN single point, with a search for lower states, in our DFT code, 4 runs (54 atoms): 23 to 38 s each on 8 vCPUs (AMD EPYC).", "r²SCAN single point of a reference in our DFT code, 2 runs (2 to 4 atoms): 3 to 4 s each on 8 vCPUs (AMD EPYC).", "G₀W₀ of the host in our DFT code (2 atoms): 10 s on 16 vCPUs (AMD EPYC).", "G₀W₀ of a doped supercell in our DFT code, 2 runs (54 atoms): 28 to 36 s each on 16 vCPUs (AMD EPYC)."]}